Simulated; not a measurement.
{"fragment": "CHNH", "formula": "CH2N", "face": "NiSi(111)", "about": "Part of a network of reactions for the thermal atomic layer deposition of NiSi on itself. The slab was cut from the crystal at rev-vdW-DF2's lattice (a = 5.156, b = 3.364, c = 5.600 Å), and is 8.2 Å thick, with its lowest 57% of atoms held and Ni and Si outermost. In rev-vdW-DF2 it had the lowest surface energy, by only 1 to 3%, of 39 endings of 9 low-index faces that aren't polar, each in its smallest cell, at chemical potentials midway between those of the film's equilibria with its two neighbouring solids. In rev-vdW-DF2's tests of this slab with Cl, CO and an adatom, a finer k-mesh than the energies' moved an energy of adsorption by up to 0.01 eV (0.8%), a wider cell (where the site was the same) by 0.009 eV (0.7%), and more held layers by 0.03 eV (2.3%), where the percentages are of those energies' mean size.", "method": "Plane-wave PAW DFT. rev-vdW-DF2 made the structures and vibrations, from starts that learned potentials proposed, and r²SCAN+rVV10, optB88-vdW and RPBE are single points on those structures. optB88-vdW is close kin to rev-vdW-DF2, so their agreement shows little, and RPBE has no dispersion, so it binds large fragments too weakly. A star marks what is adsorbed. Each fragment is alone in its cell on a clean face, where a film that grows is crowded and rough. Energies are electronic, with no zero-point energy unless they say so. The slab is Ni42Si48, with its lowest 51 atoms held, in a cell of 1.16 nm² by 25 Å, with a dipole correction. Its k-mesh is 2×2 shifted for structures and 3×3 shifted for energies, which are extrapolated from a Gaussian smearing of 0.2 eV. Each energy had a search for lower electronic states. rev-vdW-DF2's also tested for a magnet, and the other methods have spin only where it found one. Free molecules and solids were relaxed in rev-vdW-DF2 too, in cells and meshes of their own, and each method has one cutoff for them and the slab. Atoms count as bonded within 1.22 times the sum of their covalent radii plus 0.1 Å, and hollows of different stacking aren't told apart. Wavenumbers are with the slab held still, so by the reduced mass the stretch of a bond to one of its atoms is too low, by up to about half where that atom is much the lighter.", "search": "The learned potential PET-MAD relaxed 40 starts, which were made by docking it at random sites. It then tried 16 changes to the lowest. Another learned potential relaxed 96 more starts. DFT relaxed 3 of the proposed structures.", "known_errors": ["Against 9 binding energies of H, O and small molecules on Ru, Rh and Ir, derived from measurements, the mean absolute error was 0.33 eV (29% of the mean size) in rev-vdW-DF2, 0.49 (43%) in r²SCAN+rVV10, 0.33 (29%) in optB88-vdW and 0.29 (25%) in RPBE. In rev-vdW-DF2, all of them were too strong. RPBE's error is mostly that of NH₃ and two alkanes, which it binds too weakly or not at all. In rev-vdW-DF2, 7 differences between them of over 0.2 eV (0.61 on average) were 25% off, and 100% had the right sign. So rev-vdW-DF2 missed our pass mark (0.2 eV and 25%, with differences under 50% off and 85% right in sign). Trends between faces are barely tested. No measured case had a halogen, a precursor or a large ligand, or was on Mo or a compound.", "A random 75 early fragments were searched again, about three times as hard and from another seed. In rev-vdW-DF2 that found a state over 0.1 eV lower (3% of a mean formation energy) in 6 of them, by at most 0.8 eV. The larger ones among them had had about 50 to 65 starts on PET-MAD, where later ones have 112."], "formation_energy_eV": {"reaction": "CH4(g) + NH3(g) → CHNH* + 2.5 H2(g)", "rev-vdW-DF2": 0.68, "r²SCAN+rVV10": 0.71, "optB88-vdW": 0.67, "RPBE": 1.54, "range": "0.87 eV, 97% of their mean size (0.04 eV without RPBE)", "signs": "agree"}, "in_rev-vdW-DF2": {"bonded": "C to 2 Si; N to 1 Ni and 1 Si", "bonds_to_the_slab_Å": {"C1–Si(s)": [1.93, 1.96], "N3–Si(s)": [1.84], "N3–Ni(s)": [2.06]}, "own_bonds_Å": {"C1–H2": 1.1, "C1–N3": 1.47, "N3–H4": 1.02}, "bader_charge_e": -1.8, "bader_charges_e": {"C1": -0.88, "H2": 0.05, "N3": -1.35, "H4": 0.38}, "work_function_eV": {"clean": 4.92, "with_it": 4.52}, "d_band_centre_of_the_bonded_atoms_when_clean_eV": -1.9, "largest_move_of_a_slab_atom_Å": 0.42, "wavenumbers_cm-1": "346 373 456 528 594 693 812 970 1111 1274 2988 3370", "poses_and_their_eV_above_it_on_the_structures_mesh": [["C to 2 Si; N to 1 Ni and 1 Si", 0.0], ["C to 2 Si; N to 1 Si", 0.03], ["C to 1 Si; N to 1 Si", 0.19]], "structure_Å": "C1 0.00 0.00 0.81; H2 0.34 0.20 1.83; N3 -1.32 -0.64 0.75; H4 -1.79 -0.72 1.66; Si(s) -0.24 1.56 -0.35; Si(s) 1.34 -0.84 -0.29; Si(s) -1.59 -2.04 -0.42; Ni(s) -2.53 0.48 -0.47"}, "run_times": ["a search for a fragment's poses with the learned potential PET-MAD (94 atoms): 216 s on 16 vCPUs (AMD EPYC).", "relaxations with a learned potential, and not DFT (94 atoms): 20 s on one shared H100.", "rev-vdW-DF2 relaxation of a slab, 4 runs (90 to 94 atoms): 40 to 152 s each on 16 vCPUs (AMD EPYC).", "rev-vdW-DF2 single point on a slab, with a search for lower electronic states, 4 runs (90 to 94 atoms): 27 to 412 s each on 16 vCPUs (AMD EPYC).", "r²SCAN+rVV10 single point on a slab, with a search for lower electronic states, 2 runs (90 to 94 atoms): 126 to 234 s each on 16 vCPUs (AMD EPYC).", "optB88-vdW single point on a slab, with a search for lower electronic states, 2 runs (90 to 94 atoms): 44 to 95 s each on 16 vCPUs (AMD EPYC).", "RPBE single point on a slab, with a search for lower electronic states, 2 runs (90 to 94 atoms): 29 to 66 s each on 16 vCPUs (AMD EPYC).", "rev-vdW-DF2 force constants of an adsorbate by finite differences in the DFT code (94 atoms): 517 s on 16 vCPUs (AMD EPYC)."]}